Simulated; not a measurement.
{"formula": "Mg2HgZnSe4", "space_group": "I-42m", "property": "Seebeck coefficient against doping and temperature", "of": {"carriers": "holes"}, "method": {"name": "Boltzmann equation at a constant relaxation time, on HSE06's bands with spin–orbit coupling, as our own script fitted them to its levels and r²SCAN's", "program": "The DFT code and BoltzTraP2 26.3.1"}, "notes": ["BoltzTraP2 interpolated the bands from 88 k-points that symmetry leaves distinct, and misses further points near the edges by about 1 meV.", "Each mass is that of one parabolic band with as many holes and the same conductivity or Seebeck coefficient.", "The values without an axis are for grains of all orientations side by side.", "While one sign of carrier conducts, the coefficient depends on how the relaxation time changes with energy, and not on its length. The second set of values has scattering in proportion to the density of states, which in doped crystals missed measurements by more, nearly always falling short, and sometimes had the wrong sign.", "Doping only moves the Fermi level in the static crystal's bands, which is crude at 10²¹ per cm³. Phonon drag and polarons are left out, and whether the crystal can be so doped or so heated isn't calculated.", "The remaining notes are on the crystal's structure and ground state.", "The gap in r²SCAN+rVV10 is typically 20 to 30% too narrow, by our tests.", "With spin–orbit coupling a gap in r²SCAN+rVV10 is usually too narrow, so it needn't be nearer the real one than the gap without."], "caution": "Some of these results are doubtful; see the notes after them.", "structure": {"cell": {"a": 5.936, "c": 11.681}, "sites": [["Mg", "4d", 0, 0.5, 0.25], ["Hg", "2a", 0, 0, 0], ["Zn", "2b", 0, 0, 0.5], ["Se", "8i", 0.2338, 0.2338, 0.3747]], "relaxed_in": "r²SCAN+rVV10", "starting_structure": "a calculated one from the Alexandria database"}, "values": {"net_doping_per_cm3": [1e+18, 1e+19, 1e+20, 1e+21], "seebeck_coefficient_microvolt_per_K": {"300 K": [535, 340, 162, 56], "600 K": [643, 445, 255, 107], "900 K": [708, 510, 316, 147]}, "seebeck_coefficient_with_scattering_by_density_of_states_microvolt_per_K": {"300 K": [442, 254, 105, 21], "600 K": [561, 365, 181, 49], "900 K": [625, 428, 236, 77]}, "seebeck_coefficient_by_axis_microvolt_per_K": {"a": {"300 K": [533, 338, 162, 56], "600 K": [643, 445, 255, 109], "900 K": [710, 512, 317, 149]}, "c": {"300 K": [539, 343, 163, 54], "600 K": [643, 445, 254, 104], "900 K": [705, 507, 312, 142]}}, "conductivity_over_relaxation_time_1e18_per_ohm_m_s": {"300 K": [0.03, 0.3, 2.9, 25], "600 K": [0.028, 0.28, 2.7, 24], "900 K": [0.025, 0.25, 2.5, 22]}, "conductivity_over_relaxation_time_by_axis_1e18_per_ohm_m_s": {"a": {"300 K": [0.032, 0.32, 3.1, 26], "600 K": [0.029, 0.29, 2.8, 25], "900 K": [0.027, 0.26, 2.6, 24]}, "c": {"300 K": [0.027, 0.27, 2.6, 22], "600 K": [0.025, 0.25, 2.4, 21], "900 K": [0.022, 0.22, 2.2, 19]}}, "fermi_level_below_the_valence_band_top_eV": {"300 K": [-0.09, -0.02, 0.05, 0.22], "600 K": [-0.24, -0.12, 0.01, 0.21], "900 K": [-0.43, -0.25, -0.06, 0.18]}, "conductivity_mass_in_electron_masses": {"300 K": [0.93, 0.93, 0.96, 1.1], "600 K": [1.0, 1.0, 1.0, 1.2], "900 K": [1.1, 1.1, 1.1, 1.3]}, "seebeck_mass_in_electron_masses": {"300 K": [1.4, 1.4, 1.5, 1.9], "600 K": [1.6, 1.6, 1.6, 2.0], "900 K": [1.8, 1.8, 1.8, 2.0]}, "highest_power_factor_over_relaxation_time_1e10_W_per_m_K2_s": {"300 K": 8.1, "600 K": 27, "900 K": 48}, "doping_at_that_power_factor_per_cm3": {"300 K": 2e+20, "600 K": 1e+21, "900 K": 1e+21}, "seebeck_coefficient_at_that_power_factor_microvolt_per_K": {"300 K": 113, "600 K": 107, "900 K": 147}, "gap_of_these_bands_eV": 2.02}, "ground_state": {"method": "r²SCAN+rVV10", "program": "dft", "energy_above_hull_meV_per_atom": 29, "magnetic_order": "none"}, "notes_on_the_results": {"notes": ["The bands are r²SCAN's, corrected by a fit to HSE06's own levels at 39 k-points. Near the edges the fit misses a point that is left out of it by about 2 meV, on average.", "The bands have a gap of 2.02 eV, against a gap of 1.55 eV in r²SCAN with spin–orbit coupling.", "Within 0.3 eV of their top, the valence bands have maxima at Γ (one valley) and at Γ (one valley, 0.03 eV lower).", "The highest power factor is sought among the dopings of 10¹⁷ to 10²¹ per cm³ that give the coefficient the carriers' own sign, and leave the Fermi level within 0.5 eV of the gap. At 600 and 900 K it is still rising at one of those limits."], "on_the_method": {"known_error": "In our only tests with gaps over 1 eV in r²SCAN, on three oxides and TiCoSb, whose gaps reach 2.2 eV, it fell short of all 14 measured coefficients, typically by a third."}}, "run_times": {"this_property": ["r²SCAN single point, 2 runs (8 atoms): 8 s (75 k-points) and 9 s (200 k-points) on 4 vCPUs (Intel Xeon 6975P-C).", "r²SCAN single point with band energies, 2 runs (8 atoms, 75 k-points): 9 s (bands at 3 k-points) and 15 s (bands at 49 k-points) on 4 vCPUs (Intel Xeon 6975P-C).", "r²SCAN+SOC single point with band energies, 4 runs (8 atoms, 75 k-points): from 12 s (bands at 12 k-points) to 63 s (bands at 68 k-points) on 16 vCPUs, summing to 1.8 min.", "r²SCAN+SOC single point with band energies, 2 runs (8 atoms, 75 k-points): 31 s (bands at 2 k-points) and 36 s (bands at 5 k-points) on 4 vCPUs (AMD EPYC).", "Gaussian-process model of a hybrid's correction to the bands, 3 runs: 1 s each on 4 vCPUs (Intel Xeon), summing to 3 s.", "HSE06+SOC single point with band energies, 2 runs (8 atoms, 16 k-points, light settings): 3.3 min (bands at 15 k-points) and 3.8 min (bands at 19 k-points) on 16 vCPUs (AMD EPYC).", "BoltzTraP2, band interpolation and Boltzmann transport (8 atoms, 12 bands, 88 irreducible k-points): 10 s on 4 vCPUs (Intel Xeon).", "BoltzTraP2, band interpolation and search for valleys (8 atoms, 12 bands, 88 irreducible k-points): 7 s on 4 vCPUs (Intel Xeon).", "Together these used 2.5 vCPU-hours."]}}